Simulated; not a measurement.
{"formula": "La8NiIr3Au4", "space_group": "R-3m", "property": "Mössbauer parameters", "of": {"nucleus": "197Au"}, "method": {"name": "r²SCAN", "program": "dft", "known_error": "Those of linear gold(I) were 11 to 38% too small, and those of square-planar gold(III) up to 1.9 mm/s off, most of all where the measured one is near zero."}, "notes": ["Spin–orbit coupling is left out, which can move the gradients at and beside Ir and Au. In our tests it moved some heavy elements' by next to nothing, and Bi's in Bi₂Se₃ by over half.", "Where the asymmetry is near 1, the signs and Vzz's axis say little.", "The line was fitted to shifts from −1.47 to +2.45 mm/s, so one outside that range may be further off."], "caution": "Some of these results are doubtful; see the notes after them.", "structure": {"cell": {"a": 8.44, "c": 21.617}, "sites": [["La", "6c", 0, 0, 0.26], ["La", "18h", 0.1654, 0.8346, 0.5936], ["Ni", "3a", 0, 0, 0], ["Ir", "9e", 0.5, 0, 0], ["Au", "3b", 0, 0, 0.5], ["Au", "9d", 0.5, 0, 0.5]], "relaxed_in": "r²SCAN", "starting_structure": "a calculated one from the Alexandria database"}, "values": {"sites": {"Au1": {"isomer_shift_mm_per_s": null, "quadrupole_splitting_mm_per_s": 0.14}, "Au2": {"isomer_shift_mm_per_s": null, "quadrupole_splitting_mm_per_s": 0.29, "Vzz_1e21_V_per_m2": 2.42, "asymmetry": 0.9, "Vzz_axis": "along c"}}}, "ground_state": {"method": "r²SCAN", "program": "dft", "energy_above_hull_meV_per_atom": 52, "magnetic_order": "none"}, "notes_on_the_results": {"notes": ["The parameters are for atoms at rest. Velocities are for the γ ray of 77.3 keV. The splitting has the sign of eQVzz, for the ground level's tabulated quadrupole moment Q of +547 mb (Stone, IAEA, INDC(NDS)-0833, 2021). A site's number counts its element's sites in the structure's order.", "At Au1 the isomer shift comes out as +8.92 mm/s.", "At Au1, a coarser mesh of k-points changes the quadrupole splitting by 0.08 mm/s.", "So its gradient, in 10²¹ V/m², isn't given as a value: Vzz = +1.35 along c and η = 0.", "At Au2 the isomer shift comes out as +9.03 mm/s.", "At Au2, a coarser mesh of k-points changes the quadrupole splitting by 0.05 mm/s.", "By Löwdin's projections in the DFT code, Au1's d orbitals hold 9.64 electrons, and dxy + dx²−y² − (dxz + dyz)/2 − dz² is +0.03, with z along the axis of Vzz; Au2's d orbitals hold 9.65 electrons, and dxy + dx²−y² − (dxz + dyz)/2 − dz² is +0.02, with z along the axis of Vzz. These counts move charge from anions to cations, so they compare only between sites with like neighbours, and to about 0.03 electron. A positive imbalance makes Vzz more positive, but uneven p orbitals, which aren't counted, often outweigh it.", "The isomer shift is against a source in Pt, from the density at the nucleus by a straight line that is fitted to the measured shifts of 12 sites. It misses those by nearly a fifth of their range, so the shift isn't given as a value."]}, "run_times": {"this_property": ["r²SCAN single point with electric field gradients (16 atoms, 432 k-points): 2.5 min on 4 vCPUs (Intel Xeon).", "r²SCAN single point with electric field gradients on a coarser k-mesh as a check (16 atoms, 6×6×6 k-mesh): 2.1 min on 4 vCPUs (Intel Xeon).", "r²SCAN single point (16 atoms, 8×8×8 k-mesh): 25 s on 16 vCPUs (AMD EPYC).", "Together these used 25 vCPU-minutes."]}}